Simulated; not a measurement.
{"material": "amorphous SiO₂/largely crystalline HfO₂ with an oxide layer of 50% Na and 50% Nb", "family": "dipole layers between amorphous silica and largely crystalline hafnia", "design": {"dopant": "Na", "codopant": "Nb", "share": 50}, "added_cations_1e14_per_cm2": {"Na": 3.63, "Nb": 3.63}, "method": "Learned potentials made this structure. NEP89 quenched the two films, and PET-MAD relaxed them, and then, with every mass set to 25 u, melted the middle of the stack at 5000 K, held it at 3200 K for 4.5 ps, cooled it to 1400 K in 9 ps and then to 100 K, and relaxed it. r²SCAN at 500 eV (PAW, Γ point, dipole correction) then relaxed it for up to 12 steps, towards 0.12 eV/Å. Atoms tagged 0 stayed where the potentials put them, and those tagged 2 moved as one body. The undoped stacks' and crystalline oxides' values were calculated beforehand in the DFT code, with the same PAW files. A threshold shift is the vacuum step of a blank, which is the same stack with a layer of HfO₂, less this stack's.", "check_against_measurements": "This method missed its check: for six elements, differences between mean shifts were 0.32 V off, where 0.25 was allowed and predicting no change gives 0.44. That supports a large change's direction, and not its size. The other quantities are unchecked. No measured shift was compared for Na. No measured shift was compared for Nb.", "limits": "There is no silicon channel, gate metal or fixed charge, and the layer was put at the interface by hand. The potentials have no explicit long-range electrostatics. PET-MAD's energies favour large dipoles more than r²SCAN's do, so it probably exaggerates differences between layers. The slab's free faces can set its gap. The melt's height is fixed by an assumed volume for each oxide, which the added thickness mostly repeats.", "note": "This is one small glass. Its step scatters from glass to glass by 0.6 to 1.2 V, depending on the layer, so only the mean of many is a prediction. A state's shares are as the DFT code divides it among the atoms, and another division would give other shares.", "zero_of_the_shifts": "The blank only adds HfO₂ to HfO₂, which should shift nothing, yet its vacuum step lies 0.26 ± 0.05 V from that of the stack with no layer, for an unknown cause. So the zero of these shifts is unsure by about that much, and those from the blank were mostly more negative than the measured ones.", "threshold_shift_of_all_cells_V": {"mean": -1.181, "standard_error": 0.086, "cells": 126, "mean_from_the_stack_with_no_layer": -0.92}, "r2SCAN": {"vacuum_step_hafnia_less_silica_eV": -2.227, "slab_gap_eV": 2.755, "highest_filled_state_shares": {"O": 0.93, "Si": 0.04, "Hf": 0.0, "Na": 0.02, "Nb": 0.0}, "lowest_empty_state_shares": {"O": 0.31, "Si": 0.0, "Hf": 0.1, "Na": 0.0, "Nb": 0.58}, "threshold_shift_V": 0.402, "largest_force_left_eV_per_angstrom": 0.253, "dopants": {"Na": {"effective_coordination_number": 4.37, "oxygen_bond_angstrom": 2.357, "share_of_its_oxygens_on_Si": 0.44, "share_of_its_oxygens_on_Hf": 0.62}, "Nb": {"effective_coordination_number": 4.58, "oxygen_bond_angstrom": 1.911, "share_of_its_oxygens_on_Si": 0.0, "share_of_its_oxygens_on_Hf": 0.84}}, "Si_O_Si_bridges": 43, "oxygens_on_one_Si": 10, "O_O_bonds": 0}, "structure_from_the_learned_potentials": {"cell_angstrom": [10.5, 10.5, 29.0], "elements": "O Si O O O O O O Si Si O O O Si O O O Si O O Si O O O Si Si O Si Si Si Si O O O O O O Si Si O Si O Si O O O O O Si Si O O O Si O O O Si O O Si O Si O O Si Si O O O O O Hf O O O Hf O O O O O O O O O Hf O Hf O O O O O O O Hf O O O O O Hf O Hf O O O Hf O Hf Hf Hf O O O Hf O Hf Hf O O O Hf Hf O Hf O Hf O O Hf O O O Hf O Hf Hf Hf O Hf O O Na O Nb O Nb O Na Na O O O O O Nb O O Na Nb O O", "tags": "11000011000111110101000110110001100010001001010111000100100101010110100021211122221122221212212211122111121222221212111121122122212211111212211111111111111111111111", "positions_angstrom": [[0.76, 3.986, 11.98], [0.815, 1.047, 9.297], [7.84, 9.416, 5.746], [8.157, 5.403, 7.536], [1.144, 0.239, 5.993], [3.814, 4.537, 5.734], [6.744, 8.954, 10.482], [6.476, 0.906, 9.866], [5.002, 1.686, 6.269], [2.759, 5.348, 6.696], [5.724, 2.92, 5.523], [2.843, 2.311, 11.5], [4.285, 9.788, 10.05], [2.869, 9.593, 10.838], [7.216, 6.767, 11.992], [5.031, 7.908, 12.242], [7.448, 3.324, 9.044], [9.916, 4.958, 11.533], [1.737, 1.59, 8.115], [2.76, 10.064, 12.419], [8.158, 5.497, 5.908], [0.932, 2.723, 5.795], [3.029, 6.828, 6.115], [9.402, 4.859, 9.959], [0.558, 7.954, 11.281], [9.995, 9.21, 8.799], [9.962, 8.41, 10.179], [1.251, 2.482, 11.637], [6.322, 9.556, 6.312], [4.019, 7.942, 6.73], [8.679, 4.283, 8.586], [5.309, 5.77, 10.063], [0.218, 6.434, 11.734], [1.177, 5.092, 6.595], [6.14, 9.698, 7.93], [0.122, 8.522, 5.75], [0.761, 1.334, 12.713], [4.744, 5.787, 8.592], [5.435, 4.437, 5.977], [9.903, 0.354, 8.848], [6.628, 8.285, 11.955], [5.652, 0.36, 5.652], [0.051, 3.935, 6.373], [5.24, 2.308, 12.83], [9.838, 3.474, 7.768], [5.069, 3.025, 10.26], [8.956, 8.503, 7.786], [1.731, 0.034, 10.152], [1.258, 10.287, 13.066], [6.128, 2.356, 9.222], [4.578, 7.365, 8.167], [5.369, 8.294, 5.899], [9.338, 4.465, 5.419], [7.608, 10.11, 14.369], [8.583, 6.984, 5.508], [2.973, 9.179, 6.64], [0.431, 2.254, 10.268], [1.333, 9.26, 6.597], [5.412, 1.902, 7.814], [3.914, 4.528, 12.169], [9.041, 8.372, 6.164], [7.394, 9.085, 13.125], [1.845, 1.586, 6.495], [0.348, 9.042, 12.477], [5.596, 4.886, 7.539], [4.299, 3.014, 11.715], [5.866, 9.936, 9.539], [3.397, 1.702, 6.086], [7.113, 4.377, 18.188], [3.217, 5.222, 8.279], [0.969, 8.95, 8.153], [6.674, 5.241, 5.279], [6.478, 7.851, 23.295], [6.531, 6.175, 19.623], [10.434, 6.113, 23.668], [1.286, 2.556, 19.327], [0.107, 8.881, 15.906], [1.367, 9.913, 19.557], [2.376, 9.609, 23.716], [5.181, 9.6, 23.665], [2.694, 4.354, 21.892], [10.475, 4.365, 21.705], [4.067, 9.503, 20.12], [9.282, 9.648, 20.07], [2.377, 6.103, 23.71], [7.95, 0.855, 21.904], [6.476, 0.852, 23.292], [7.622, 9.605, 23.721], [0.076, 4.167, 19.508], [10.481, 0.856, 21.708], [8.878, 4.61, 12.654], [10.426, 2.616, 23.659], [2.7, 0.854, 21.9], [0.493, 4.153, 15.138], [5.231, 7.846, 21.707], [7.953, 7.859, 21.911], [8.057, 9.778, 18.37], [9.656, 3.879, 17.724], [9.371, 0.918, 18.017], [5.224, 4.351, 21.699], [2.37, 2.608, 23.71], [9.757, 8.534, 17.805], [0.11, 1.012, 19.625], [1.03, 10.105, 14.632], [5.346, 5.968, 12.034], [10.483, 7.87, 21.716], [3.22, 5.746, 15.953], [7.947, 4.36, 21.899], [3.815, 6.103, 22.182], [7.618, 2.605, 23.71], [9.065, 6.109, 22.195], [1.227, 4.357, 23.288], [5.503, 4.239, 19.606], [5.23, 0.847, 21.704], [1.858, 7.509, 18.931], [5.18, 6.096, 23.66], [5.549, 7.966, 19.64], [1.785, 9.412, 16.944], [0.084, 7.995, 19.579], [3.156, 6.144, 18.126], [5.175, 2.604, 23.657], [1.382, 5.059, 18.007], [8.688, 9.453, 15.419], [1.232, 7.859, 23.298], [1.227, 0.858, 23.293], [3.988, 6.032, 20.0], [3.816, 9.604, 22.187], [7.622, 6.102, 23.72], [9.06, 2.609, 22.185], [4.409, 4.505, 17.903], [10.432, 9.617, 23.679], [3.811, 2.605, 22.181], [4.177, 2.609, 20.058], [6.623, 2.5, 19.554], [6.608, 9.694, 19.872], [6.146, 1.878, 14.58], [0.568, 6.955, 15.694], [6.472, 4.353, 23.287], [5.355, 0.895, 19.538], [9.069, 9.609, 22.199], [2.701, 7.856, 21.904], [7.912, 2.495, 17.831], [9.296, 2.653, 20.073], [9.716, 6.145, 19.809], [9.498, 2.744, 13.833], [6.028, 6.171, 16.533], [4.808, 4.847, 15.69], [4.593, 3.019, 15.531], [7.413, 6.168, 17.687], [8.775, 5.968, 16.395], [1.903, 5.32, 13.449], [7.981, 6.067, 14.018], [7.339, 2.772, 15.974], [2.14, 8.099, 10.812], [3.866, 0.536, 18.112], [4.208, 7.966, 18.028], [5.585, 5.339, 14.072], [0.115, 5.228, 16.458], [7.953, 1.112, 13.84], [6.762, 0.725, 17.866], [3.024, 2.633, 17.825], [2.884, 9.46, 18.397], [7.065, 8.036, 18.062], [6.14, 10.46, 15.042]]}, "structure_after_r2SCAN": {"cell_angstrom": [10.5, 10.5, 29.0], "elements": "O Si O O O O O O Si Si O O O Si O O O Si O O Si O O O Si Si O Si Si Si Si O O O O O O Si Si O Si O Si O O O O O Si Si O O O Si O O O Si O O Si O Si O O Si Si O O O O O Hf O O O Hf O O O O O O O O O Hf O Hf O O O O O O O Hf O O O O O Hf O Hf O O O Hf O Hf Hf Hf O O O Hf O Hf Hf O O O Hf Hf O Hf O Hf O O Hf O O O Hf O Hf Hf Hf O Hf O O Na O Nb O Nb O Na Na O O O O O Nb O O Na Nb O O", "tags": "11000011000111110101000110110001100010001001010111000100100101010110100021211122221122221212212211122111121222221212111121122122212211111212211111111111111111111111", "positions_angstrom": [[0.837, 4.196, 11.778], [0.783, 1.09, 9.277], [7.84, 9.416, 5.746], [8.157, 5.403, 7.536], [1.144, 0.239, 5.993], [3.814, 4.537, 5.734], [6.769, 9.013, 10.459], [6.445, 0.942, 9.88], [5.002, 1.686, 6.269], [2.759, 5.348, 6.696], [5.724, 2.92, 5.523], [2.853, 2.485, 11.377], [4.278, 9.809, 10.037], [2.865, 9.684, 10.828], [7.468, 6.89, 11.896], [5.237, 7.875, 12.31], [7.448, 3.324, 9.044], [9.92, 5.076, 11.467], [1.737, 1.59, 8.115], [2.791, 10.23, 12.388], [8.158, 5.497, 5.908], [0.932, 2.723, 5.795], [3.029, 6.828, 6.115], [9.394, 4.962, 9.907], [0.536, 8.089, 11.359], [9.995, 9.21, 8.799], [9.961, 8.54, 10.245], [1.267, 2.677, 11.476], [6.322, 9.556, 6.312], [4.019, 7.942, 6.73], [8.679, 4.283, 8.586], [5.411, 5.806, 10.018], [0.145, 6.581, 11.782], [1.177, 5.092, 6.595], [6.14, 9.698, 7.93], [0.122, 8.522, 5.75], [0.768, 1.537, 12.551], [4.744, 5.787, 8.592], [5.435, 4.437, 5.977], [9.903, 0.354, 8.848], [6.786, 8.361, 11.936], [5.652, 0.36, 5.652], [0.051, 3.935, 6.373], [5.239, 2.328, 12.69], [9.838, 3.474, 7.768], [5.073, 3.12, 10.174], [8.956, 8.503, 7.786], [1.701, 0.102, 10.166], [1.297, 10.548, 12.99], [6.127, 2.377, 9.198], [4.578, 7.365, 8.167], [5.369, 8.294, 5.899], [9.338, 4.465, 5.419], [7.661, 10.286, 14.293], [8.583, 6.984, 5.508], [2.973, 9.179, 6.64], [0.409, 2.364, 10.156], [1.333, 9.26, 6.597], [5.412, 1.902, 7.814], [4.05, 4.654, 12.121], [9.041, 8.372, 6.164], [7.56, 9.236, 13.055], [1.845, 1.586, 6.495], [0.392, 9.186, 12.596], [5.596, 4.886, 7.539], [4.321, 3.132, 11.623], [5.866, 9.968, 9.525], [3.397, 1.702, 6.086], [7.653, 4.729, 18.038], [3.217, 5.222, 8.279], [0.969, 8.95, 8.153], [6.674, 5.241, 5.279], [6.786, 8.184, 22.843], [6.843, 6.545, 19.249], [10.742, 6.446, 23.217], [1.564, 2.866, 18.92], [0.319, 9.011, 15.511], [1.658, 10.25, 18.981], [2.684, 9.942, 23.264], [5.489, 9.934, 23.213], [3.002, 4.687, 21.44], [10.783, 4.698, 21.254], [4.354, 9.834, 19.648], [9.591, 9.967, 19.598], [2.685, 6.436, 23.258], [8.258, 1.188, 21.452], [6.784, 1.185, 22.84], [7.93, 9.938, 23.27], [0.352, 4.467, 19.044], [10.789, 1.189, 21.257], [8.908, 4.596, 12.562], [10.734, 2.949, 23.208], [3.008, 1.187, 21.449], [0.851, 4.328, 14.728], [5.539, 8.179, 21.255], [8.261, 8.192, 21.459], [8.354, 10.096, 17.812], [10.006, 4.105, 17.234], [9.645, 1.256, 17.562], [5.532, 4.684, 21.247], [2.678, 2.941, 23.259], [10.096, 8.78, 17.392], [0.379, 1.318, 19.17], [1.047, 10.57, 14.56], [5.629, 5.975, 11.958], [10.791, 8.203, 21.264], [3.681, 5.985, 15.62], [8.255, 4.693, 21.447], [4.123, 6.436, 21.73], [7.926, 2.938, 23.258], [9.373, 6.442, 21.743], [1.535, 4.69, 22.837], [5.891, 4.572, 19.227], [5.538, 1.18, 21.252], [2.208, 7.784, 18.574], [5.488, 6.43, 23.209], [5.864, 8.314, 19.188], [2.125, 9.384, 16.435], [0.425, 8.313, 19.157], [3.497, 6.441, 17.717], [5.483, 2.937, 23.206], [1.72, 5.348, 17.593], [8.737, 9.703, 15.407], [1.54, 8.192, 22.847], [1.535, 1.191, 22.842], [4.316, 6.336, 19.577], [4.124, 9.937, 21.736], [7.93, 6.435, 23.268], [9.368, 2.942, 21.734], [4.804, 4.777, 17.555], [10.74, 9.95, 23.228], [4.119, 2.938, 21.729], [4.492, 2.921, 19.62], [6.916, 2.774, 19.125], [6.91, 10.047, 19.376], [6.157, 2.031, 14.429], [0.919, 7.14, 15.164], [6.78, 4.686, 22.835], [5.615, 1.198, 19.056], [9.377, 9.942, 21.748], [3.009, 8.19, 21.452], [8.171, 2.829, 17.452], [9.57, 2.973, 19.616], [10.017, 6.472, 19.359], [9.651, 2.839, 13.745], [6.489, 6.296, 16.165], [5.173, 4.884, 15.467], [4.578, 3.132, 15.327], [7.814, 6.494, 17.356], [9.193, 6.277, 16.072], [2.127, 5.595, 13.107], [8.159, 6.096, 13.954], [7.199, 3.292, 15.748], [2.12, 8.198, 10.893], [4.134, 0.818, 17.597], [4.542, 8.246, 17.575], [6.027, 5.146, 13.832], [0.495, 5.445, 16.014], [8.026, 1.311, 13.839], [7.038, 1.059, 17.376], [3.271, 2.93, 17.408], [3.189, 9.725, 17.874], [7.351, 8.343, 17.625], [6.15, 10.596, 14.86]]}, "run_times": ["melt and quench of 2 cells with the learned potential PET-MAD, 64 runs (164 atoms): 2,143 to 8,063 s each on 4 vCPUs (AMD EPYC, Intel Xeon).", "r²SCAN relaxation, 127 runs (164 atoms): 98 to 1,112 s each on 16 vCPUs (AMD EPYC, Intel Xeon).", "HSE06 single point, 3 runs (164 atoms): 463 to 929 s each on 16 vCPUs (AMD EPYC, Intel Xeon)."]}